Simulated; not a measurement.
{"formula": "CsNiScF6", "space_group": "Imma", "property": "magnetic ordering temperature, exchange couplings and magnons", "method": {"name": "r²SCAN+U (U = 2.4 eV on Ni) fit to collinear orders' energies, with a classical Monte Carlo", "program": "The DFT code and UppASD 6.0.2", "known_error": "On oxides and fluorides with a U it was mostly too low, and came within a quarter of the measured ordering temperature for 7 of 9 in our first test but only 1 of 11 in a second, where it gave 0.1 to 2 times the measured one, and it was far too high for a ferromagnetic iodide."}, "notes": ["The couplings are from the energies of collinear orders, with the relaxed crystal held. 13 runs were made, in cells of up to 36 atoms. The k-meshes have 18 to 27 points.", "The magnons are from linear spin-wave theory without anisotropy.", "The Curie–Weiss temperature is much rougher than an ordering temperature, and can have the wrong sign where couplings compete.", "A coupling's neighbours are the number of such pairs that an atom of its first site has, on average.", "With the same couplings, quantum spins S would have mean-field and Curie–Weiss temperatures (S + 1)/S times as large as these classical ones.", "With a U the couplings and magnons may still be too strong. Classical spins order too low, which can hide that in the temperature.", "The remaining notes are on the crystal's structure and ground state.", "In our tests on five chlorides and bromides, the gap in r²SCAN with a U was up to 1.5 eV too narrow. We have tested no fluoride, whose gap may be several eV too narrow.", "r²SCAN+U can choose the wrong magnetic order, or give one to a crystal that really has none."], "values": {"neel_temperature_K": 7.5, "mean_field_temperature_K": 35, "curie_weiss_temperature_K": -35, "model_keeps_the_order": true, "magnon_bandwidth_meV": 9.2, "fastest_magnon_speed_km_per_s": 5.1, "slowest_magnon_speed_km_per_s": 0.83, "mean_spins_with_what_they_induce_μB": {"Ni": 2.0}, "chief_couplings": [{"pair": "Ni–Ni", "distance_Å": 3.69, "neighbours": 2, "spins": "opposed", "J_meV": -4.4}, {"pair": "Ni–Ni", "distance_Å": 6.51, "neighbours": 4, "spins": "parallel", "J_meV": -0.02}, {"pair": "Ni–Ni", "distance_Å": 7.38, "neighbours": 2, "spins": "parallel", "J_meV": 0.02}, {"pair": "Ni–Ni", "distance_Å": 7.48, "neighbours": 4, "spins": "opposed", "J_meV": -0.07}]}, "structure": {"cell": {"a": 7.382, "b": 7.603, "c": 10.566}, "sites": [["Cs", "4e", 0, 0.25, 0.6031], ["Ni", "4c", 0.25, 0.25, 0.25], ["Sc", "4a", 0, 0, 0], ["F", "4e", 0, 0.25, 0.316], ["F", "4e", 0, 0.25, 0.9291], ["F", "16j", 0.1965, 0.0595, 0.1224]], "relaxed_in": "r²SCAN+U (U = 2.4 eV on Ni)", "starting_structure": "a calculated one from the Alexandria database"}, "ground_state": {"method": "r²SCAN+U", "program": "dft", "energy_above_hull_meV_per_atom": 0, "magnetic_order": "antiferromagnetic"}, "notes_on_the_results": {"notes": ["They are fitted to E = −Σ J e·e over pairs of unit vectors, so a positive J favours parallel spins. There are 5 couplings, out to 7.5 Å, which take in those of longer bonds. Of the couplings, 1 is too small to tell from none, and taken as none. The fit misses the energies by 0.00 meV per spin, where those energies span 9.1 meV per spin.", "All of one atom's couplings add up to: Ni +9.06 meV. In such a sum each counts as positive where it favours this order. In the model, parallel spins lie 9.1 meV per spin above this order, with the structure held.", "In the model this order is stable against every small turn, so no spiral, canting or other order lies lower."]}, "run_times": {"this_property": ["r²SCAN+U single point, 11 runs (36 atoms, spin-polarised): from 16 s to 38 s (both of those: 18 k-points) on 16 vCPUs, summing to 4.5 min.", "r²SCAN+U single point, 2 runs (18 atoms, 3×3×3 k-mesh, spin-polarised): 14 to 20 s each on 4 vCPUs (Intel Xeon).", "UppASD, classical Heisenberg Monte Carlo temperature scan with the model's ground state and spin waves (4 spins and 24 couplings per cell, supercells of some thousands of spins): 20 s on 16 vCPUs (AMD EPYC).", "Together these used 80 vCPU-minutes."]}}